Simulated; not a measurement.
{"formula": "KNaSmTaO5", "space_group": "P4/nmm", "property": "point defect", "of": {"defect": "F on O's site", "site": ["O", "8j", 0.0187, 0.0187, 0.6693]}, "method": {"name": "r²SCAN supercell at one k-point, searched from several starting structures in PBEsol, corrected for its size, and set against HSE06's band edges", "program": "VASP 6.6.1, with our DFT code for the band edges and the permittivity, and pydefect 0.10.1 for the correction"}, "notes": ["The competing phases have Sm only as trivalent, so a real phase with another valence could raise the defect's least cost.", "Only the nearest neighbours are listed, so longer bonds may be left out. In such a compound of Ta, HSE06's gap may be too wide as well as too narrow, and the levels' depths err with it. The edges' error also passes into the formation energies of charged states, and of those with a shallow or localised carrier.", "The remaining notes are on the crystal's structure and ground state.", "Sm is calculated as trivalent, with its 4f electrons held in the core, so their moment and levels are left out. Its PAW file is pslibrary's, regenerated with an added f projector that was set by agreement with VASP.", "Sm's empty 4f level may really lie below the conduction band, and narrow the gap.", "The gap in r²SCAN is usually too narrow, unless a real 4f level lies inside it.", "The ground state's values with spin–orbit coupling are our DFT code's without it, plus the changes that VASP finds in r²SCAN, since our DFT code can't add it with our PAW files that hold 4f electrons in the core."], "structure": {"origin_choice": 2, "cell": {"a": 5.691, "c": 8.226}, "sites": [["K", "2a", 0.75, 0.25, 0], ["Na", "2c", 0.25, 0.25, 0.2411], ["Sm", "2b", 0.75, 0.25, 0.5], ["Ta", "2c", 0.25, 0.25, 0.7407], ["O", "2c", 0.25, 0.25, 0.9649], ["O", "8j", 0.0187, 0.0187, 0.6693]], "relaxed_in": "r²SCAN", "starting_structure": "a calculated one from the Materials Project"}, "values": {"host_band_gap_eV": 5.08, "stable_charges": [1, 0], "further_charges_may_be_stable": true, "transition_levels": [{"charges": "+1/0", "above_valence_band_eV": 4.38, "below_conduction_band_eV": 0.7, "kind": "electron localised at the defect"}], "formation_energy_with_fermi_level_at_valence_band_top_eV": {"+1": -3.12, "0": 1.26, "-1": 6.42}, "formation_energy_with_fermi_level_in_mid_gap_eV": -0.58, "growth_for_these_energies": {"favours_the_defect": "most", "chemical_potentials_from_elements_at_0_K_eV": {"F": -5.46, "O": -4.75}, "in_equilibrium_with": ["elemental Ta", "solid KTaO₃ from the Materials Project", "solid KF from the Materials Project", "solid NaF from the Materials Project", "solid Sm₃TaO₇ from the Materials Project"]}, "unpaired_electrons": {"+1": 0, "0": 1}, "capture_of_a_carrier": {"charge_before": 0, "captures": "hole", "zero_phonon_line_eV": 4.38, "relaxation_energy_eV": 1.37, "mean_phonon_energy_meV": 70, "huang_rhys_factor": 19.6, "classical_barrier_to_nonradiative_capture_eV": 1.64, "emission_peak_if_radiative_eV": 3.0, "emission_width_at_300_K_eV": 0.78}}, "ground_state": {"method": "r²SCAN", "program": "our DFT code", "energy_above_hull_meV_per_atom": 0, "magnetic_order_without_4f_moments": "none"}, "notes_on_the_results": {"notes": ["Charges from +1 to −1 were calculated, in a supercell of 72 atoms whose images lie 11.4 Å apart. There, at one mean-value k-point, away from Γ, VASP relaxed 13 defect structures with PBEsol, and then, with r²SCAN, the best at each charge that the defect held. A relaxation stops, often at its first step in the second functional, once it is predicted to gain under 4 meV more in the first or 8 meV in the second, and that gain is counted. One that runs out of steps may have up to 50 meV left. The size correction (after Kumagai and Oba) uses a static permittivity of 12.2 to 12.8 by axis. Of two sites it is on the one that is lowest at a charge of +1, by 1.18 eV in PBEsol. Its other charges were started only there, and on another site its levels may differ.", "Aligned by the mean electrostatic potential, HSE06's valence-band top lies 0.71 eV below r²SCAN's, and its conduction-band bottom 0.31 eV above r²SCAN's, whose gap is 4.05 eV with the supercell's settings. These values leave out spin–orbit coupling, which hardly changes the ground state's gap. The 4f electrons of Sm are held in the core, so any band edge, level or trapping that they would bring is left out. Unless it is said below, a deep level stays put while those edges move, so its depth changes by that edge's shift.", "At the level (+1/0) the electron is localised on a single Ta (one with 1 F and 4 O neighbours). Its energy is taken from the orbital that it fills, in the distorted cell with that orbital empty, since r²SCAN would spread it out, and moves with the conduction-band bottom from r²SCAN to HSE06. It isn't known whether the defect can turn negative, since no starting structure put a second electron into the first one's distortion.", "At a charge of +1, it has 1 Ta at 2.13 Å, 1 Na at 2.16 Å and 2 Sm at 2.87 Å, where O had 1 Ta at 1.95 Å, 1 Na at 2.29 Å and 2 Sm at 2.45 Å, and lies 0.4 Å off the site. At a charge of 0 the defect has the localised electron. 76% of its orbital is on one Ta, with 6% on one O nearby. The Ta's 4 bonds to O, of 1.84 to 1.92 Å, lengthen by between 0.00 and 0.12 Å, and its bond to F, of 2.13 Å, hardly changes.", "At a charge of 0 the defect can capture a hole from the valence-band top, which frees 4.38 eV. The atoms then move, by 2.7 amu^½ Å in mass-weighted distance, and give 1.37 eV to phonons, so the emission peaks at 3.00 eV. Of that relaxation, 0.46 eV is the correction for the cell's size, mostly for the ions' polarisation beyond it. The motion and its forces are only those within the cell. By the forces that set off that motion, the phonons' mean energy is 70 meV, and so the Huang–Rhys factor is 20. That makes the band 0.73 eV wide at half its height in the cold, and 0.78 eV at 300 K. The two states' parabolas cross 1.6 eV up, which is the classical barrier to capture without light. Any error in HSE06's gap passes into these energies. Stiff modes rule the phonons' mean energy, so the Huang–Rhys factor is a lower bound. The hole is taken from its band's edge, though by this method it first traps itself in this crystal, by 0.81 eV, which would lower the zero-phonon line by as much. In our tests in GaN, this method's emission peaks were 0.15 to 0.9 eV too low.", "Whether the perfect crystal traps an electron as deeply isn't known.", "F₂ and O₂ are taken as no richer than at 1000 K and 1 bar, and all else is at 0 K. With the Fermi level less than 3.12 eV above the valence-band top its energy is below zero, so it would form until it had pushed the Fermi level back."], "on_the_method": {"known_error": "Twenty donors' levels were 0.15 eV from measured ones on average, but the seven deeper than 0.1 eV were 0.4 off and the worst 1.4; formation energies were 0.5 eV off for Schottky and Frenkel pairs, nearly all in halides, and a like calculation of neutral oxygen vacancies was 0.8 eV off."}}, "run_times": {"this_property": ["Our DFT code, r²SCAN single point (18 atoms, 36 k-points): 11 s on 4 vCPUs (Intel Xeon).", "Our DFT code, HSE06 single point (18 atoms, 32 k-points): 41 s on 16 vCPUs (Intel Xeon).", "Our DFT code, r²SCAN single point with band energies (18 atoms, 64 k-points, bands at 4 k-points): 17 s on 4 vCPUs (Intel Xeon).", "Our DFT code, r²SCAN DFPT Γ-point phonons, permittivity and Born charges with their ground state (18 atoms, 36 k-points): 3.5 min on 16 vCPUs (AMD EPYC).", "pydefect, finite-size charge corrections, 15 runs: 2 to 4 s each on 4 vCPUs (Intel Xeon), summing to 37 s.", "Its runs, timed or not, include those on the perfect crystal, and any on an element, but not those behind its hull of competing phases."]}}